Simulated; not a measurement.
{"subject": "A step of wet etching: the Ge–Sn bond of GeH₃–SnH₃, attacked in water by H₂O₂, as an oxidant, with 3 further water molecules", "context": "The cluster is a free molecule that stands for one site of GeSn, with no lattice to hold it. The etchant is met in peroxide baths. Clusters and etchants are crossed systematically, so this needn't be a workable etch, and one step's rate isn't a film's etch rate.", "cluster_smiles": "[GeH3:1][SnH3:2]", "etchant_smiles": "[OH:3][OH:4]", "numbered_atoms": "1 is the centre, 2 leaves it, and 3 or an atom like it attacks, and parts from 4. Protons on N, O, S and halogens are free to move, so the names are of the starting forms.", "total_charge": 0, "method": {"search": "A learned potential (OrbMol-v2), with a correction for the solvent that we fitted to DFT, searched at random for the complexes, intermediates and saddles, with protons passing directly or by way of the other molecules. It kept only paths on which the named etchant breaks the named bond, though a water may bind the centre too, and which leave the cluster's other bonds whole. So an attack by another of the molecules, on another bond or on a capping group may be faster. Most of that search ran on a quicker network that we taught to copy the potential, which then refined the lowest. All structures are closed shells, so no path by way of radicals, or of the solid's own electrons and holes, was searched.", "structures_and_vibrations": "B3LYP-D4 in PySCF, in a C-PCM continuum of water with SMD's radii (but at least 2 Å for metals), then converged the lowest candidates, followed each saddle downhill to both its ends by relaxations in short steps, and gave the vibrations, by differences of its forces. Its basis is def2-SVP on H to F, and def2-TZVP on heavier atoms without the main groups' f functions, with diffuse functions on N, chalcogens and halogens. Every structure, vibration and energy here is from DFT or beyond. ", "energies": "Final energies are single points by PySCF, in the def2-TZVPD basis with density fitting, in SMD's continuum of water at 25 °C, with SMD18's radii for Br and I and at least 2 Å for each metal. Elements past Kr have def2's scalar-relativistic core potentials, and there is no other relativity, no spin–orbit coupling and no counterpoise correction. The second continuum is C-PCM, with 1.2 times the van der Waals radii (1.32 Å for H, and at least 2.4 Å for metals) and no surface tensions. The values in a vacuum are on the same structures. There most ions with two or more negative charges don't bind their last electrons, which only the basis holds in. CCSD(T) is a composite estimate of its basis limit in a vacuum, with ωB97M-V's solvation energy added: Hartree–Fock in quadruple zeta, MP2's correlation extrapolated from triple and quadruple zeta (both by PySCF), and Psi4's DLPNO-CCSD(T) less its local MP2 in triple zeta, with its normal cut-offs, but for a tight one on pairs and looser ones on triples. The bases are jun-cc-pV(n+d)Z for H, B to F and Al to Cl, cc-pwCVnZ for the d block, and aug-cc-pwCVnZ less its highest diffuse shell for the heavier p block, with core potentials from Cu on. The d block's outer cores and the heavier p block's d shells are correlated, and other cores are frozen. On 14 small reactions of ours, the local approximation was 0.014 eV (0.6% of their mean size) from canonical CCSD(T) on average, and at most 0.04 eV (3%), and bound every complex a little too weakly.", "charges_and_bond_orders": "Charges, Wiberg's bond orders (both in intrinsic atomic orbitals) and frontier levels are ωB97M-V's in SMD. Atoms are numbered by their lines in that point's own structure, and angles are in degrees.", "free_energies": "A free energy adds to each method's energy the zero-point and thermal terms of a rigid rotor and harmonic oscillator, with Grimme's free-rotor entropy for soft modes, at 1 mol/L. Each state is the lowest arrangement that was found for it, with no symmetry number or entropy of conformers, so values are for one bond. Changes of conformer and of hydrogen bonds, the moves of protons away from an intermediate's centre or within the reactants' and products' complexes, and a metal's uptake of water are all taken to be fast.", "barriers_and_rates": "The barrier is the largest rise in free energy along the path, from the separate reactants, their complex, or any intermediate that is reached before that rise's top. B3LYP-D4, with estimated thermal terms, judges which minima off the path are so reached. But where such a minimum seemed deep enough to raise the barrier, and its way in lay within about 30 kJ/mol of that top, ωB97M-V at 25 °C settles it for all methods. Every method's barrier is along the path that is lowest by ωB97M-V, which needn't be its own lowest. Rates are Eyring's, with no tunnelling or recrossing. The continuum is that of pure water at 25 °C at every temperature, which is a rough stand-in for a hot or concentrated bath, and its own entropy is counted in the energy. Bringing molecules together costs a gas's entropy here, so a barrier from the separate reactants probably grows too fast with temperature, by roughly 15 kJ/mol in 100 K, and these rates give no reliable activation energy."}, "known_errors": "These calculations missed their check against measurements, in every method. On 31 measured rates of molecules in water, ωB97M-V's barriers are 13 kJ/mol (17%) off on average, which is over a hundredfold in rate. It orders 49 of 53 clearly different pairs of molecules' rates rightly, but its differences are about as far off as the measured ones are large. Against 19 etch rates of Si, Ge and their compounds, each taken as one site's barrier, it's 27 kJ/mol (30%) off, and orders only 16 of 21 clear pairs rightly, so it doesn't predict selectivities. Its 22 activation energies are 30 kJ/mol (51%) too low on average. No molecule tested an oxidation, fluoride's attack on Si, or any bond of Si or Ge but Si–O, and nothing tested HfO₂, ZrO₂, a low-k film or any III–V compound but AlN. In our oxidations by peroxides, ωB97M-V is on average 14 kJ/mol (about 12% of the barrier) above CCSD(T) at 100 highest saddles whose O–O is over 1.7 Å, by up to 49, but on average level with it at 292 shorter ones. So a barrier with a long O–O is probably too high, and its choice between two mechanisms with unlike O–O lengths is unreliable. The products' complex is the lowest oxidised form that was found, which may lie further steps beyond the last saddle. In our own tests, three new searches in place of the one, with an earlier and less thorough way of following them up, moved 102 barriers by 4 kJ/mol (6%) on average, 13 of them by over 10, and by at most 26. Converging and vibrating the structures again in a triple-zeta basis on every atom moved 21 smaller cases' barriers by 1.2 kJ/mol (1.4%) on average, and by at most 4. The forces leave out the grid's response. Adding it, on a finer grid, moved 34 structures' free energies by 0.3 kJ/mol on average (0.4% of a typical barrier), and by at most 3.", "separate_reactants": {"about": "The zero of every level is the cluster alone at 1 mol/L, and the etchant together with its waters at 1 mol/L, each in the continuum.", "cluster": {"centre": "Ge1", "centre's_charge": 0.16, "centre's_neighbours": [{"atoms": "Ge1–Sn2", "group": "SnH₃, which leaves", "length_ang": 2.61, "bond_order": 0.97, "charge": 0.59}, {"atoms": "Ge1–H3", "group": "H", "length_ang": 1.544, "bond_order": 0.97, "charge": -0.09, "angle_from_the_leaving_atom": 111}, {"atoms": "Ge1–H4", "group": "H", "length_ang": 1.543, "bond_order": 0.97, "charge": -0.09, "angle_from_the_leaving_atom": 110}, {"atoms": "Ge1–H5", "group": "H", "length_ang": 1.543, "bond_order": 0.97, "charge": -0.09, "angle_from_the_leaving_atom": 111}], "highest_filled_eV": -9.477, "lowest_empty_eV": 1.099}, "etchant_with_its_waters": {"molecules": "H₂O₂ + 3 H₂O", "highest_filled_eV": -10.452}}, "mechanism": "oxidation in one step", "lowest_path_found": [{"point": "the reactants' complex", "molecules": "GeSnH₆ + H₂O₂ + 3 H₂O", "free_energy_at_25_C_kJ_per_mol": {"ωB97M-V": 27.8, "PBE0-D3(BJ)": 26.0, "r²SCAN-D4": 27.8, "LC-ωPBE-D3(BJ)": 26.7, "ωB97M-V in C-PCM": 42.2}, "energy_without_thermal_terms_by_ωB97M-V_kJ_per_mol": -20.5, "centre": "Ge1", "centre's_charge": 0.15, "centre's_neighbours": [{"atoms": "Ge1–Sn2", "group": "SnH₃, which leaves", "length_ang": 2.612, "bond_order": 0.97, "charge": 0.57}, {"atoms": "Ge1–H8", "group": "H", "length_ang": 1.544, "bond_order": 0.97, "charge": -0.08, "angle_from_the_leaving_atom": 111}, {"atoms": "Ge1–H9", "group": "H", "length_ang": 1.543, "bond_order": 0.97, "charge": -0.09, "angle_from_the_leaving_atom": 111}, {"atoms": "Ge1–H10", "group": "H", "length_ang": 1.54, "bond_order": 0.97, "charge": -0.09, "angle_from_the_leaving_atom": 111}]}, {"point": "saddle 1", "what": "Between the two ends of its descents, Ge1–O4 forms, Sn2–O4 forms, Ge1–Sn2 breaks and O3–O4 breaks.", "unstable_mode_per_cm": "482i", "that_mode_mostly_changes": ["O3–O4", "Ge1–O4", "Sn2–O4"], "free_energy_at_25_C_kJ_per_mol": {"ωB97M-V": 157.9, "PBE0-D3(BJ)": 148.1, "r²SCAN-D4": 119.5, "LC-ωPBE-D3(BJ)": 180.2, "ωB97M-V in C-PCM": 159.0}, "energy_without_thermal_terms_by_ωB97M-V_kJ_per_mol": 108.6, "centre": "Ge1", "centre's_charge": 0.21, "centre's_neighbours": [{"atoms": "Ge1–Sn2", "group": "SnH₃(O), which leaves", "length_ang": 2.718, "bond_order": 0.76, "charge": 0.68}, {"atoms": "Ge1–O4", "group": "O(O)(Sn)", "length_ang": 2.485, "bond_order": 0.21, "charge": -0.56, "hydrogen_bonds_accepted": 1, "angle_from_the_leaving_atom": 54}, {"atoms": "Ge1–H8", "group": "H", "length_ang": 1.543, "bond_order": 0.97, "charge": -0.1, "angle_from_the_leaving_atom": 114}, {"atoms": "Ge1–H9", "group": "H", "length_ang": 1.541, "bond_order": 0.97, "charge": -0.09, "angle_from_the_leaving_atom": 121}, {"atoms": "Ge1–H10", "group": "H", "length_ang": 1.559, "bond_order": 0.92, "charge": -0.12, "angle_from_the_leaving_atom": 99}], "other_changing_bonds": [{"atoms": "Sn2–O4", "length_ang": 2.369, "bond_order": 0.25}, {"atoms": "O3–O4", "length_ang": 1.659, "bond_order": 0.73}]}, {"point": "the products' complex", "molecules": "GeSnH₆O + 4 H₂O", "free_energy_at_25_C_kJ_per_mol": {"ωB97M-V": -314.3, "PBE0-D3(BJ)": -301.3, "r²SCAN-D4": -311.8, "LC-ωPBE-D3(BJ)": -316.2, "ωB97M-V in C-PCM": -297.7}, "energy_without_thermal_terms_by_ωB97M-V_kJ_per_mol": -365.4, "centre": "Ge1", "centre's_charge": 0.81, "centre's_neighbours": [{"atoms": "Ge1–Sn2", "group": "SnH₃(O), which leaves", "length_ang": 3.441, "bond_order": 0, "charge": 1.04}, {"atoms": "Ge1–O4", "group": "O(Sn)", "length_ang": 1.819, "bond_order": 0.74, "charge": -0.94, "hydrogen_bonds_accepted": 2}, {"atoms": "Ge1–H8", "group": "H", "length_ang": 1.536, "bond_order": 0.94, "charge": -0.1}, {"atoms": "Ge1–H9", "group": "H", "length_ang": 1.539, "bond_order": 0.93, "charge": -0.11}, {"atoms": "Ge1–H10", "group": "H", "length_ang": 1.539, "bond_order": 0.93, "charge": -0.11}]}], "barrier": {"at_25_C_kJ_per_mol": {"ωB97M-V": 157.9, "PBE0-D3(BJ)": 148.1, "r²SCAN-D4": 119.5, "LC-ωPBE-D3(BJ)": 180.2, "ωB97M-V in C-PCM": 159.0}, "range_over_the_methods_kJ_per_mol": 60.7, "that_range_as_percent_of_ωB97M-V's_barrier": 38, "by_ωB97M-V_it_runs": "from the separate reactants to saddle 1", "its_parts_by_ωB97M-V_kJ_per_mol": {"energy_in_a_vacuum": 64.6, "the_continuum": 44.0, "zero_point_energy": 0.0, "thermal_enthalpy": 0.2, "minus_T_times_entropy": 49.1}, "the_same_rise_by_the_structures'_B3LYP-D4_kJ_per_mol": 148.2}, "rates": [{"celsius": 25, "barrier_by_ωB97M-V_kJ_per_mol": 157.9, "log10_of_the_rate_per_second_with_1_mol_per_L_of_etchant": {"ωB97M-V": -14.9, "PBE0-D3(BJ)": -13.1, "r²SCAN-D4": -8.1, "LC-ωPBE-D3(BJ)": -18.8, "ωB97M-V in C-PCM": -15.1}, "log10_of_the_dilute_rate_constant_from_the_separate_reactants_by_ωB97M-V_L_per_mol_s": -14.9}, {"celsius": 80, "barrier_by_ωB97M-V_kJ_per_mol": 167.4, "log10_of_the_rate_per_second_with_1_mol_per_L_of_etchant": {"ωB97M-V": -11.9, "PBE0-D3(BJ)": -10.4, "r²SCAN-D4": -6.2, "LC-ωPBE-D3(BJ)": -15.2, "ωB97M-V in C-PCM": -12.1}}], "net_reaction": {"about": "That bond's reaction with the neutral reagent, between separate molecules in the continuum with no explicit water, each at 1 mol/L but for water, which is pure. The path's own products may differ from these, as by taking up water. Against eight measured equilibria, ωB97M-V's net reactions are 28 kJ/mol (109%) too favourable for the four in which HF replaces a borate's OH, and 6 (47%) off on average for the rest.", "smiles": "OO + [GeH3][SnH3] >> O + [GeH3][O][SnH3]", "free_energy_at_25_C_kJ_per_mol": {"ωB97M-V": -330.3, "PBE0-D3(BJ)": -314.0, "r²SCAN-D4": -325.9, "LC-ωPBE-D3(BJ)": -330.4, "CCSD(T)": -341.9, "ωB97M-V in C-PCM": -322.1}, "energy_without_thermal_terms_by_ωB97M-V_kJ_per_mol": -342.3}, "starts_in_the_search": 7319, "series": ["MH₃–M′H₃, in which what changes is the elements M and M′", "GeH₃–SnH₃ with each etchant"], "structures_ang": {"the separate cluster": ["Ge -0.164 -1.088 -0.749", "Sn 0.156 1.044 0.721", "H -1.612 -1.182 -1.276", "H 0.789 -1.053 -1.963", "H 0.135 -2.367 0.061", "H -0.197 2.469 -0.172", "H 1.773 1.162 1.289", "H -0.880 1.014 2.090"], "the reactants' complex": ["Ge 2.179 -0.157 0.803", "Sn 0.564 -0.851 2.734", "O -0.404 -1.051 -2.748", "O -0.956 0.161 -3.304", "O -1.273 1.555 0.269", "O -1.770 -1.116 -0.370", "O 0.341 2.037 -1.870", "H 3.573 -0.791 1.002", "H 2.354 1.375 0.759", "H 1.632 -0.620 -0.560", "H -0.394 -2.204 2.275", "H 1.424 -1.276 4.159", "H -0.510 0.432 3.129", "H -0.906 -1.149 -1.899", "H -0.438 0.873 -2.832", "H -0.894 1.591 1.161", "H -1.480 0.604 0.122", "H -1.409 -1.718 0.303", "H -2.709 -1.351 -0.441", "H -0.166 1.913 -1.028", "H 1.241 1.742 -1.662"], "saddle 1": ["Ge -2.093 -1.612 0.765", "Sn -0.300 0.016 1.999", "O 0.088 0.824 -1.624", "O -0.491 -0.082 -0.361", "O 2.602 0.170 -1.562", "O 1.368 -2.103 -0.761", "O -0.283 3.138 -0.487", "H -3.284 -0.861 0.134", "H -1.621 -2.720 -0.196", "H -2.663 -2.354 2.012", "H 1.399 -0.185 1.853", "H -0.713 1.690 1.991", "H -0.648 -0.488 3.641", "H -0.059 1.750 -1.236", "H 2.381 -0.751 -1.270", "H 1.093 -2.674 -1.493", "H -0.498 2.896 0.432", "H 0.610 -1.480 -0.617", "H 3.084 0.566 -0.819", "H 1.093 0.648 -1.591", "H -1.066 3.613 -0.810"], "the products' complex": ["Ge 1.372 2.488 -0.505", "Sn 1.200 -0.778 -1.573", "O -0.580 -2.497 2.032", "O 0.701 0.803 -0.365", "O -1.976 0.761 0.001", "O -2.262 -1.960 -0.166", "O 0.760 -0.038 2.220", "H 0.684 3.277 0.619", "H 1.010 3.027 -1.900", "H 2.897 2.408 -0.313", "H 2.461 -0.174 -2.550", "H -0.244 -1.115 -2.411", "H 1.669 -1.977 -0.459", "H -0.108 -1.640 2.127", "H -0.996 0.831 -0.153", "H -2.207 -0.971 -0.146", "H -2.381 1.230 -0.743", "H -1.173 -2.358 1.260", "H -1.792 -2.208 -0.977", "H 0.225 0.596 2.719", "H 0.740 0.294 1.285"]}, "run_times": ["search by a learned potential (OrbMol-v2) plus a model of solvation, 2 runs (13 to 21 atoms): 121 to 1,562 s each on 16 vCPUs (AMD EPYC).", "convergence of saddles, with the descents to their ends, by B3LYP-D4 in C-PCM water, in PySCF (21 atoms): 860 s on 8 vCPUs (Intel Xeon).", "relaxation of the lowest candidates by B3LYP-D4 in C-PCM water, in PySCF, 2 runs (21 atoms): 391 to 417 s each on 8 vCPUs (Intel Xeon).", "vibrations by B3LYP-D4 in C-PCM water, in PySCF, 3 runs (21 atoms): 449 to 513 s each on 16 vCPUs (AMD EPYC).", "search by a learned potential (OrbMol-v2) plus a model of solvation, 4 runs (3 to 9 atoms): 10 to 202 s each on 4 vCPUs (AMD EPYC).", "relaxation of the lowest candidates by B3LYP-D4 in C-PCM water, in PySCF, 5 runs (3 to 13 atoms): 17 to 130 s each on 4 vCPUs (AMD EPYC).", "vibrations by B3LYP-D4 in C-PCM water, in PySCF, 5 runs (3 to 13 atoms): 7 to 184 s each on 4 vCPUs (AMD EPYC, Intel Xeon).", "def2-TZVPD single points in PySCF, in four functionals in SMD water, and in ωB97M-V also in C-PCM and a vacuum, 8 runs (3 to 21 atoms): 18 to 654 s each on 4 vCPUs (AMD EPYC, Intel Xeon)."]}